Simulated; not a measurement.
{"formula": "SnSbBS4", "space_group": "P2_1", "property": "lattice thermal conductivity", "of": {"temperature_K": 600}, "method": {"name": "the phonons' Boltzmann equation by relaxation times, with three-phonon and isotope scattering, and wave-like tunnelling between branches, on forces from r²SCAN+rVV10", "program": "The DFT code and phono3py 4.13, with our own scripts for the force constants", "known_error": "In our tests near 300 K, some in PBEsol, crystals that were too anharmonic for this method or had imaginary modes came out at 0.3 to 4 times the measured value."}, "notes": ["The crystal is taken as perfectly ordered, and any mixing of its elements on one kind of site, as in a solid solution, would usually lower the conductivity, and greatly if their masses differ widely.", "Wavevectors q are in the reciprocal axes of the conventional cell.", "The values leave out spin–orbit coupling.", "The remaining notes are on the crystal's structure and ground state.", "The gap in r²SCAN+rVV10 is typically 20 to 30% too narrow, by our tests."], "caution": "Some of these results are doubtful; see the notes after them.", "structure": {"cell": {"a": 5.976, "b": 6.22, "c": 9.264, "beta": 108.03}, "sites": [["Sn", "2a", 0.2311, 0, 0.4376], ["Sb", "2a", 0.1975, 0.9277, 0.8389], ["B", "2a", 0.3386, 0.4254, 0.8007], ["S", "2a", 0.0586, 0.4209, 0.8367], ["S", "2a", 0.0884, 0.411, 0.4205], ["S", "2a", 0.4872, 0.1786, 0.7814], ["S", "2a", 0.4945, 0.6712, 0.7931]], "relaxed_in": "r²SCAN+rVV10", "starting_structure": "a guess, made by putting other elements into another crystal's structure, and relaxing or resizing it with learned potentials"}, "values": {"conductivity_W_per_m_K": null}, "ground_state": {"method": "r²SCAN+rVV10", "program": "dft", "energy_above_hull_meV_per_atom": 0, "magnetic_order": "none"}, "notes_on_the_results": {"notes": ["The conductivity isn't settled, since the fitted force constants give imaginary phonons, among them a long sound wave of 5i cm⁻¹ at q = (0, 0, 1/12) (in the Brillouin zone of P2_1), with 34% of its kinetic energy on S, 33% on Sb and 31% on Sn, which may be the fit's error or a real instability.", "With the imaginary modes simply left out, phono3py gives 0.62 W/(m K) at 600 K, as a mean over directions, with principal values from 0.34 to 1.1. That is by relaxation times and tunnelling, and without four-phonon scattering. It may be far off, and counts as no value. In our test in DFT, five real crystals with modes of up to 110i cm⁻¹ came out at 0.3 to 1.9 times their measured conductivities.", "In its harmonic spectrum, by frozen waves, a mode at Γ or on the zone's boundary is too soft, beside the calculation's noise, to be sure of its frequency or that it's real."]}, "run_times": {"this_property": ["Drawing of randomly displaced supercells: 2 s on 4 vCPUs (Intel Xeon).", "r²SCAN+rVV10 single point, 146 runs: from 6 s (42 atoms, 2×2×2 k-mesh) to 23 s (70 atoms, 12 k-points) on 16 vCPUs (AMD EPYC), summing to 29 min.", "r²SCAN DFPT permittivity and Born charges with their ground state (14 atoms, 60 k-points, further k-points of its own for the field's response): 22 s on 16 vCPUs (AMD EPYC).", "phono3py, harmonic phonons, after a fit of force constants to given forces (14 atoms, 567 q-points): 4.5 min on 16 vCPUs (AMD EPYC).", "phono3py, phonon Boltzmann transport by relaxation times with three-phonon scattering, after a fit of force constants to given forces (14 atoms, 567 q-points): 7.0 min on 16 vCPUs (AMD EPYC).", "Together these used 11 vCPU-hours."]}}